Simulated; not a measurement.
{"series": "Ions by the loss of Cl from InFₙCl, in the gas", "what_changes": "the number of F ligands, n", "about": "These values are gathered from the members' own records, and the series may have further members that aren't given here. A pair of members is compared in the methods that have both. The methods disagree on it if two put it in opposite orders, each by more than any stated margin, and it's otherwise too close to tell if one is within that margin. Signs are counted likewise. A percentage is null where the mean size is within the margin. Agreement between methods doesn't show that they're right.", "quantities": [{"quantity": "the threshold at 0 K of dissociative attachment, with the electron on what is lost, in eV", "methods_and_checks": ["A threshold is the least energy that an electron has to bring for the parts at rest, with no barrier or resonance calculated, and a negative one means that the step gives out energy. Single points in PySCF, in a triple-zeta basis with diffuse functions (quadruple zeta for CCSD(T)), on ωB97X-D3(BJ) structures, with a shared spin–orbit shift and, unless the value is vertical, zero-point energy. A member may never have been made. Each ion has the lowest form that any start reached. Other isomers weren't searched for, and may lie lower. Thresholds of attachment aren't checked against measurements."], "members": [{"member": "e⁻ + InFCl → InF + Cl⁻", "ωB97M-V": -1.85, "PBE0-D3(BJ)": -1.72, "r²SCAN-D4": -1.64, "B2GP-PLYP-D3(BJ)": -1.88, "CCSD(T)": -1.89}, {"member": "e⁻ + InF2Cl → InF2 + Cl⁻", "ωB97M-V": 0.03, "PBE0-D3(BJ)": 0.0, "r²SCAN-D4": -0.04, "B2GP-PLYP-D3(BJ)": 0.03, "CCSD(T)": 0.1}], "agreement": {"margin": 0.05, "all methods": {"on_each_member's_sign": {"agree": 1, "disagree": 0, "too_close_to_tell": 1}, "on_each_pair's_order": {"agree": 1, "disagree": 0}}, "PBE0-D3(BJ) against ωB97M-V": {"on_each_member's_sign": {"agree": 1, "disagree": 0, "too_close_to_tell": 1}, "on_each_pair's_order": {"agree": 1, "disagree": 0}, "mean_difference": 0.05, "mean_absolute_difference_as_percent_of_the_mean_size": 8.5, "mean_absolute_difference_in_changes_between_members_as_percent_of_their_mean_size": 8.5}, "r²SCAN-D4 against ωB97M-V": {"on_each_member's_sign": {"agree": 1, "disagree": 0, "too_close_to_tell": 1}, "on_each_pair's_order": {"agree": 1, "disagree": 0}, "mean_difference": 0.07, "mean_absolute_difference_as_percent_of_the_mean_size": 14.9, "mean_absolute_difference_in_changes_between_members_as_percent_of_their_mean_size": 14.9}, "B2GP-PLYP-D3(BJ) against ωB97M-V": {"on_each_member's_sign": {"agree": 1, "disagree": 0, "too_close_to_tell": 1}, "on_each_pair's_order": {"agree": 1, "disagree": 0}, "mean_difference": -0.015, "mean_absolute_difference_as_percent_of_the_mean_size": 1.6, "mean_absolute_difference_in_changes_between_members_as_percent_of_their_mean_size": 1.6}, "CCSD(T) against ωB97M-V": {"on_each_member's_sign": {"agree": 1, "disagree": 0, "too_close_to_tell": 1}, "on_each_pair's_order": {"agree": 1, "disagree": 0}, "mean_difference": 0.015, "mean_absolute_difference_as_percent_of_the_mean_size": 5.9, "mean_absolute_difference_in_changes_between_members_as_percent_of_their_mean_size": 5.9}}}, {"quantity": "the threshold at 0 K of dissociative ionisation, in eV", "methods_and_checks": ["A threshold is the least energy that an electron has to bring for the parts at rest, with no barrier or resonance calculated, and a negative one means that the step gives out energy. Single points in PySCF, in a triple-zeta basis with diffuse functions (quadruple zeta for CCSD(T)), on ωB97X-D3(BJ) structures, with a shared spin–orbit shift and, unless the value is vertical, zero-point energy. A member may never have been made. Each ion has the lowest form that any start reached. Other isomers weren't searched for, and may lie lower. The check that follows covers only the members that are marked as within it. On 16 measured thresholds of dissociative ionisation (of halomethanes, three hydrides and three carbonyls), ωB97M-V is off by a mean of 0.25 eV (2.1%), which passes the limit of 3% that was set beforehand, as do its trends."], "members": [{"member": "e⁻ + InFCl → InF⁺ + Cl + 2 e⁻", "ωB97M-V": 11.74, "PBE0-D3(BJ)": 11.71, "r²SCAN-D4": 11.81, "B2GP-PLYP-D3(BJ)": 11.69, "CCSD(T)": 11.71}, {"member": "e⁻ + InF2Cl → InF2⁺ + Cl + 2 e⁻", "ωB97M-V": 12.61, "PBE0-D3(BJ)": 12.56, "r²SCAN-D4": 12.62, "B2GP-PLYP-D3(BJ)": 12.59, "CCSD(T)": 12.63}], "agreement": {"margin": 0.05, "all methods": {"on_each_member's_sign": {"agree": 2, "disagree": 0}, "on_each_pair's_order": {"agree": 1, "disagree": 0}}, "PBE0-D3(BJ) against ωB97M-V": {"on_each_member's_sign": {"agree": 2, "disagree": 0}, "on_each_pair's_order": {"agree": 1, "disagree": 0}, "mean_difference": -0.04, "mean_absolute_difference_as_percent_of_the_mean_size": 0.3, "mean_absolute_difference_in_changes_between_members_as_percent_of_their_mean_size": 2.3}, "r²SCAN-D4 against ωB97M-V": {"on_each_member's_sign": {"agree": 2, "disagree": 0}, "on_each_pair's_order": {"agree": 1, "disagree": 0}, "mean_difference": 0.04, "mean_absolute_difference_as_percent_of_the_mean_size": 0.3, "mean_absolute_difference_in_changes_between_members_as_percent_of_their_mean_size": 6.9}, "B2GP-PLYP-D3(BJ) against ωB97M-V": {"on_each_member's_sign": {"agree": 2, "disagree": 0}, "on_each_pair's_order": {"agree": 1, "disagree": 0}, "mean_difference": -0.035, "mean_absolute_difference_as_percent_of_the_mean_size": 0.3, "mean_absolute_difference_in_changes_between_members_as_percent_of_their_mean_size": 3.4}, "CCSD(T) against ωB97M-V": {"on_each_member's_sign": {"agree": 2, "disagree": 0}, "on_each_pair's_order": {"agree": 1, "disagree": 0}, "mean_difference": -0.005, "mean_absolute_difference_as_percent_of_the_mean_size": 0.2, "mean_absolute_difference_in_changes_between_members_as_percent_of_their_mean_size": 5.7}}}, {"quantity": "the threshold at 0 K of dissociative attachment, with the electron on what remains, in eV", "methods_and_checks": ["A threshold is the least energy that an electron has to bring for the parts at rest, with no barrier or resonance calculated, and a negative one means that the step gives out energy. Single points in PySCF, in a triple-zeta basis with diffuse functions (quadruple zeta for CCSD(T)), on ωB97X-D3(BJ) structures, with a shared spin–orbit shift and, unless the value is vertical, zero-point energy. A member may never have been made. Each ion has the lowest form that any start reached. Other isomers weren't searched for, and may lie lower. Thresholds of attachment aren't checked against measurements."], "members": [{"member": "e⁻ + InFCl → InF⁻ + Cl", "ωB97M-V": 1.55, "PBE0-D3(BJ)": 1.51, "r²SCAN-D4": 1.59, "B2GP-PLYP-D3(BJ)": 1.46, "CCSD(T)": 1.43}, {"member": "e⁻ + InF2Cl → InF2⁻ + Cl", "ωB97M-V": 0.45, "PBE0-D3(BJ)": 0.46, "r²SCAN-D4": 0.5, "B2GP-PLYP-D3(BJ)": 0.33, "CCSD(T)": 0.4}], "agreement": {"margin": 0.05, "all methods": {"on_each_member's_sign": {"agree": 2, "disagree": 0}, "on_each_pair's_order": {"agree": 1, "disagree": 0}}, "PBE0-D3(BJ) against ωB97M-V": {"on_each_member's_sign": {"agree": 2, "disagree": 0}, "on_each_pair's_order": {"agree": 1, "disagree": 0}, "mean_difference": -0.015, "mean_absolute_difference_as_percent_of_the_mean_size": 2.5, "mean_absolute_difference_in_changes_between_members_as_percent_of_their_mean_size": 4.5}, "r²SCAN-D4 against ωB97M-V": {"on_each_member's_sign": {"agree": 2, "disagree": 0}, "on_each_pair's_order": {"agree": 1, "disagree": 0}, "mean_difference": 0.045, "mean_absolute_difference_as_percent_of_the_mean_size": 4.5, "mean_absolute_difference_in_changes_between_members_as_percent_of_their_mean_size": 0.9}, "B2GP-PLYP-D3(BJ) against ωB97M-V": {"on_each_member's_sign": {"agree": 2, "disagree": 0}, "on_each_pair's_order": {"agree": 1, "disagree": 0}, "mean_difference": -0.105, "mean_absolute_difference_as_percent_of_the_mean_size": 10.5, "mean_absolute_difference_in_changes_between_members_as_percent_of_their_mean_size": 2.7}, "CCSD(T) against ωB97M-V": {"on_each_member's_sign": {"agree": 2, "disagree": 0}, "on_each_pair's_order": {"agree": 1, "disagree": 0}, "mean_difference": -0.085, "mean_absolute_difference_as_percent_of_the_mean_size": 8.5, "mean_absolute_difference_in_changes_between_members_as_percent_of_their_mean_size": 6.4}}}]}